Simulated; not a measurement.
{"formula": "VRu2P", "space_group": "Cmcm", "property": "Mössbauer parameters", "of": {"nucleus": "99Ru"}, "method": {"name": "r²SCAN", "program": "dft", "known_error": "In our tests its isomer shifts missed 11 measured ones by 0.06 mm/s on average, of a range of 1.9."}, "notes": ["The parameters are for atoms at rest. Velocities are for the γ ray of 89.4 keV. The coupling is eQVzz, for the excited level's tabulated quadrupole moment Q of +231 mb (Stone, IAEA, INDC(NDS)-0833, 2021).", "The hyperfine field rests on the calculated magnetic order, leaves out its orbital and dipolar parts, which can be as large, and isn't given as a value. In our tests on two oxides, with parallel spins, it was 0.9 and 2.9 times the measured one.", "The isomer shift is against Ru metal, from the density at the nucleus by a straight line that is fitted to the measured shifts of 11 sites. Four of those are complex ions, which we calculated in salts of our own choice. We haven't compared this nucleus's calculated couplings with measured ones.", "The gradients are those of the magnetic state, whose order, uneven filling of the orbitals or slight distortion can give a site a gradient or an asymmetry that the structure's symmetry forbids.", "The remaining notes are on the crystal's structure and ground state.", "r²SCAN can give a metal moments that are too large, or that the real one lacks, and can choose the wrong order."], "values": {"sites": {"Ru": {"isomer_shift_mm_per_s": -0.28, "quadrupole_coupling_mm_per_s": 0.36, "Vzz_1e21_V_per_m2": 4.69, "asymmetry": 0.45, "Vzz_axis": "along a", "contact_hyperfine_field_T": null}}}, "structure": {"cell": {"a": 2.898, "b": 10.348, "c": 6.973}, "sites": [["V", "4c", 0, 0.0296, 0.25], ["Ru", "8f", 0, 0.3686, 0.0446], ["P", "4c", 0, 0.7461, 0.25]], "relaxed_in": "r²SCAN", "starting_structure": "a calculated one from the Alexandria database"}, "ground_state": {"method": "r²SCAN", "program": "dft", "energy_above_hull_meV_per_atom": 98, "magnetic_order": "antiferromagnetic"}, "notes_on_the_results": {"notes": ["At Ru the calculation gives a contact hyperfine field of size 1.0 T.", "By Löwdin's projections, Ru's d orbitals hold 7.43 electrons, and dxy + dx²−y² − (dxz + dyz)/2 − dz² is +0.06, with z along the axis of Vzz. These counts move charge from anions to cations, so they compare only between sites with like neighbours, and to about 0.03 electron. A positive imbalance makes Vzz more positive, but uneven p orbitals, which aren't counted, often outweigh it."]}, "run_times": {"this_property": ["r²SCAN single point with electric field gradients, 2 runs (16 atoms, spin-polarised): 65 s (432 k-points) and 1.7 min (900 k-points) on 16 vCPUs (Intel Xeon).", "r²SCAN single point (16 atoms, 432 k-points, spin-polarised): 99 s on 16 vCPUs (Intel Xeon).", "Together these used 71 vCPU-minutes."]}}